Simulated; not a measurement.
{"formula": "Li2AlCrO4", "space_group": "P2/m", "property": "band gap and magnetic moments under pressure", "method": {"name": "r²SCAN+U (U = 1 eV on Cr), from cells of slightly less and more volume with the shape and atoms relaxed, at 0 K", "program": "dft", "known_error": "In our tests of r²SCAN on nine mostly stiff crystals without moments, the gap's dE/d ln V was on average 1.0 eV from the measured one and its dE/dP 7 meV per GPa, though a soft crystal's error per GPa can be many times that, and those tests say nothing of a magnet's slopes."}, "notes": ["The remaining notes are on the crystal's structure and ground state.", "In our tests on oxides, the gap in r²SCAN with a U missed measured ones by 0.5 eV on average, and was about as often too wide as too narrow.", "r²SCAN+U can choose the wrong magnetic order, or give one to a crystal that really has none."], "structure": {"cell": {"a": 4.971, "b": 2.838, "c": 5.034, "beta": 109.23}, "sites": [["Li", "1a", 0, 0, 0], ["Li", "1e", 0.5, 0.5, 0], ["Al", "1f", 0, 0.5, 0.5], ["Cr", "1g", 0.5, 0, 0.5], ["O", "2m", 0.2311, 0, 0.718], ["O", "2n", 0.2462, 0.5, 0.277]], "relaxed_in": "r²SCAN+U (U = 1 eV on Cr)", "starting_structure": "a calculated one from the Alexandria database"}, "values": {"gap_slope_with_pressure_meV_per_GPa": 8.1, "gap_slope_with_log_volume_eV": -1.15, "least_direct_gap_slope_with_log_volume_eV": -1.64, "log_moment_slope_with_log_volume": 0.14, "hydrostatic_bulk_modulus_GPa": 143}, "ground_state": {"method": "r²SCAN+U", "program": "dft", "energy_above_hull_meV_per_atom": 7, "band_gap_eV": 3.81, "magnetic_order": "antiferromagnetic"}, "notes_on_the_results": {"notes": ["With 2% less and more volume (steps of 0.02 in ln V), and the shape and atoms relaxed, in the same magnetic order, the pressure changes by +2.98 and −2.73 GPa, which is a bulk modulus of 143 GPa. Each 1% of volume changes a by 0.25%, b by 0.27% and c by 0.48%, and the angles too.", "The r²SCAN+U gap changes by +22 meV when squeezed and by −24 meV when stretched, so dE/d ln V is −1.15 eV and dE/dP is 8.1 meV per GPa.", "The least direct gap changes by +33 meV when squeezed and by −32 meV when stretched, so its dE/d ln V is −1.64 eV and its dE/dP is 11.5 meV per GPa.", "The integral of the spin density's size, which is 0.39 μB per atom, changes by −0.27% when squeezed and by +0.27% when stretched, so d ln m/d ln V is 0.14."]}, "run_times": {"this_property": ["r²SCAN+U relaxation in a fixed cell, 7 runs (16 atoms, 300 k-points, spin-polarised): from 11 s (1 step) to 28 s (3 steps) on 16 vCPUs (Intel Xeon), summing to 2.4 min.", "r²SCAN+U single point with band energies, 3 runs (16 atoms, 300 k-points, spin-polarised): from 8 s (bands at 48 k-points) to 19 s (bands at 74 k-points) on 16 vCPUs (Intel Xeon), summing to 42 s.", "Together these used 50 vCPU-minutes."]}}